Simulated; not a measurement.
{"material": "amorphous Si₀.₉Al₀.₁O₁.₉₅ on SiGe₃", "family": "amorphous insulators on silicon, germanium and other cubic channels", "design": {"channel": "SiGe3", "host": "Si", "guest": "Al", "share": 0.1, "nitrogen": 0}, "what": "one periodic stack of amorphous Si₀.₉Al₀.₁O₁.₉₅ and SiGe₃(001), with two interfaces", "formula": "Al4Ge64O102Si64", "method": "A stack is periodic, with two abrupt interfaces on SiGe₃(001), and has no native oxide, interlayer, hydrogen or fixed charge. The insulator has just enough extra anions to take the electrons of the faces' cut bonds. The channel is an unstrained, ordered cell of eight atoms, and not a random alloy. The insulator was melted and quenched between the faces by the learned potential PET-MAD, with every mass set to 25 u, under restraints that keep the channel whole, its back bonds free of anions, the anions apart and the film unpolarised. Then r²SCAN relaxed it for up to about eight steps at one k-point, with the channel's inner planes held, and lined up the two sides by the potentials at their atoms. The insulator's edges are medians over 6 cells of the glass alone, which PET-MAD quenched and r²SCAN relaxed. They are from PBE0 with 1/ε∞ of exact exchange, in one snapshot of PET-MAD's zero-point and 300 K vibrations. The channel's edges are HSE06's at r²SCAN's lattice, with the valence edge raised as spin–orbit coupling raises r²SCAN's. The code is our DFT code, but for the channel's lattice and spin–orbit shift and the glass's ε∞, which are VASP's.", "check_against_measurements": {"summary": "This method failed its check, against internal photoemission from one group on 12 channels and photoemission from seven groups on silicon. Between channels, a change in the insulator's conduction edge over the channel's valence edge was 0.68 eV off (root mean square), where 0.5 was allowed and predicting no change gives 0.70. A change of insulator was 0.69 eV off for electrons, against 0.64, and 0.87 for holes, against 0.92. Without silica, both were about twice as far off as predicting no change. Against internal photoemission, the conduction edges of insulators other than silica lay 0.5 eV too low on silicon, on average, and 0.5 eV too high on germanium. Barriers for holes were 0.7 eV too high on average, and Al₂O₃'s and HfO₂'s on silicon 0.9 to 2.3 eV too high. Nine of the alloy channels weren't compared, SiGe among them. The channel's gap, which the barrier for electrons subtracts, is unchecked, as are the density, the permittivity and the bonds.", "properties": {}}, "caveats": ["The potential feels no long-range field, and it sets where the ions near the interface end up, and so the interface's dipole. Melting eight pairs again in r²SCAN moved their mean barriers by up to 0.7 eV, and the standard errors leave that out.", "A stack has a gap if r²SCAN gives it over 0.3 eV at its one k-point. The others are averaged in, and the mean is unsound if they are the majority.", "By our own rule, a cell is partly crystallised if its cations' strongest Bragg peak is over half a perfect crystal's. Glassy ones have 0.15 to 0.4 of it, and some lie between.", "The hybrid's gaps of these glasses can miss those of real films by about 2 eV either way. Silica's is 9.9 eV against a measured 8.9 (Afanas'ev and Stesmans, 2000)."], "this_stack": {"electron_barrier_ev": 3.737, "hole_barrier_ev": 4.764, "r2scan_gap_at_one_k_point_ev": 0.5}, "mean_of_all_stacks": {"electron_barrier_ev": 4.417, "hole_barrier_ev": 4.084, "percent_with_a_gap": 60.0}, "partly_crystallised": false, "strongest_bragg_peak_of_the_cations": 0.188, "mean_atom_of_the_channel_faces": {"bonds_to_insulator_anions": 2.062, "bonds_to_insulator_cations": 0.0, "bonds_along_the_face": 0.0, "share_with_under_four_bonds": 0.125}, "largest_force_left_ev_angstrom": 0.044, "quench_ps": 13.8, "structure_from_learned_potential": {"lattice_angstrom": [[11.229, 0.0, 0.0], [0.0, 11.229, 0.0], [0.0, 0.0, 31.68]], "sites_fractional": [["Ge", 0.9554, 0.9585, 0.4388], ["Ge", 0.2774, 0.2037, 0.4594], ["Ge", 0.9951, 0.497, 0.4366], ["Ge", 0.2719, 0.7808, 0.4399], ["Ge", 0.5253, 0.973, 0.4401], ["Ge", 0.7158, 0.223, 0.4394], ["Ge", 0.5435, 0.5538, 0.4417], ["Ge", 0.7568, 0.7495, 0.4264], ["Ge", 0.3824, 0.1006, 0.3996], ["Ge", 0.3742, 0.6254, 0.3991], ["Ge", 0.8699, 0.1198, 0.3972], ["Ge", 0.8769, 0.6117, 0.3889], ["Si", 0.141, 0.3612, 0.4075], ["Si", 0.1207, 0.8753, 0.3977], ["Si", 0.6216, 0.385, 0.4007], ["Si", 0.6312, 0.8729, 0.3869], ["Si", 0.2438, 0.9977, 0.3548], ["Si", 0.2479, 0.4924, 0.3584], ["Si", 0.7507, 0.0032, 0.3507], ["Si", 0.743, 0.4911, 0.3525], ["Ge", 0.0082, 0.2525, 0.3584], ["Ge", 0.0035, 0.7502, 0.3529], ["Ge", 0.4952, 0.2519, 0.3579], ["Ge", 0.4953, 0.7472, 0.3521], ["Ge", 0.1264, 0.1236, 0.3102], ["Ge", 0.3736, 0.3764, 0.3102], ["Ge", 0.1264, 0.6236, 0.3102], ["Ge", 0.3736, 0.8764, 0.3102], ["Ge", 0.6264, 0.1236, 0.3102], ["Ge", 0.8736, 0.3764, 0.3102], ["Ge", 0.6264, 0.6236, 0.3102], ["Ge", 0.8736, 0.8764, 0.3102], ["Ge", 0.0014, 0.9986, 0.2649], ["Ge", 0.2486, 0.2514, 0.2649], ["Ge", 0.0014, 0.4986, 0.2649], ["Ge", 0.2486, 0.7514, 0.2649], ["Ge", 0.5014, 0.9986, 0.2649], ["Ge", 0.7486, 0.2514, 0.2649], ["Ge", 0.5014, 0.4986, 0.2649], ["Ge", 0.7486, 0.7514, 0.2649], ["Ge", 0.3736, 0.1236, 0.2206], ["Ge", 0.3736, 0.6236, 0.2206], ["Ge", 0.8736, 0.1236, 0.2206], ["Ge", 0.8736, 0.6236, 0.2206], ["Si", 0.1264, 0.3764, 0.2205], ["Si", 0.1264, 0.8764, 0.2205], ["Si", 0.6264, 0.3764, 0.2205], ["Si", 0.6264, 0.8764, 0.2205], ["Si", 0.2486, 0.9986, 0.1772], ["Si", 0.2486, 0.4986, 0.1772], ["Si", 0.7486, 0.9986, 0.1772], ["Si", 0.7486, 0.4986, 0.1772], ["Ge", 0.0014, 0.2514, 0.1772], ["Ge", 0.0014, 0.7514, 0.1772], ["Ge", 0.5014, 0.2514, 0.1772], ["Ge", 0.5014, 0.7514, 0.1772], ["Ge", 0.1264, 0.1236, 0.1329], ["Ge", 0.3736, 0.3764, 0.1329], ["Ge", 0.1264, 0.6236, 0.1329], ["Ge", 0.3736, 0.8764, 0.1329], ["Ge", 0.6264, 0.1236, 0.1329], ["Ge", 0.8736, 0.3764, 0.1329], ["Ge", 0.6264, 0.6236, 0.1329], ["Ge", 0.8736, 0.8764, 0.1329], ["Ge", 0.0039, 0.0045, 0.0845], ["Ge", 0.2538, 0.2503, 0.086], ["Ge", 0.998, 0.4993, 0.0863], ["Ge", 0.2554, 0.7472, 0.0874], ["Ge", 0.4967, 0.0045, 0.0861], ["Ge", 0.7583, 0.2451, 0.0872], ["Ge", 0.5026, 0.4992, 0.0867], ["Ge", 0.7474, 0.7496, 0.0869], ["Ge", 0.3561, 0.1099, 0.0371], ["Ge", 0.3819, 0.6274, 0.0397], ["Ge", 0.8837, 0.1317, 0.0359], ["Ge", 0.8572, 0.6102, 0.0418], ["Si", 0.1347, 0.3858, 0.0432], ["Si", 0.1391, 0.8794, 0.0445], ["Si", 0.6281, 0.3662, 0.0469], ["Si", 0.6368, 0.8878, 0.0443], ["Si", 0.2605, 0.9115, 0.9831], ["Si", 0.2672, 0.4886, 0.9968], ["Si", 0.737, 0.0211, 0.9961], ["Si", 0.7273, 0.4786, 0.9965], ["Ge", 0.0234, 0.2677, 0.9922], ["Ge", 0.9993, 0.7478, 0.0109], ["Ge", 0.527, 0.2198, 0.0046], ["Ge", 0.4894, 0.7916, 0.0012], ["O", 0.9327, 0.4144, 0.7337], ["Si", 0.063, 0.7102, 0.6565], ["Si", 0.2029, 0.8732, 0.8863], ["O", 0.5397, 0.4064, 0.8367], ["Si", 0.9284, 0.7661, 0.5711], ["Si", 0.8956, 0.4112, 0.9214], ["Si", 0.4921, 0.6916, 0.7666], ["O", 0.2175, 0.9216, 0.5834], ["O", 0.4372, 0.3851, 0.7335], ["O", 0.4012, 0.2325, 0.4935], ["O", 0.0127, 0.3714, 0.948], ["O", 0.4503, 0.2186, 0.8409], ["Si", 0.4834, 0.6123, 0.5355], ["O", 0.9349, 0.9711, 0.7183], ["O", 0.8951, 0.4186, 0.559], ["O", 0.6569, 0.6579, 0.4557], ["Si", 0.44, 0.1566, 0.5357], ["O", 0.4246, 0.6259, 0.7284], ["Si", 0.1968, 0.0015, 0.7608], ["O", 0.3165, 0.4893, 0.6749], ["O", 0.5187, 0.274, 0.9509], ["Si", 0.8265, 0.6596, 0.8818], ["Si", 0.3941, 0.8848, 0.8162], ["Si", 0.6972, 0.6556, 0.5954], ["O", 0.7968, 0.4682, 0.7969], ["O", 0.8749, 0.3102, 0.8858], ["Si", 0.8946, 0.3526, 0.5141], ["Si", 0.6141, 0.9157, 0.7727], ["Si", 0.8486, 0.2224, 0.8465], ["O", 0.0433, 0.6611, 0.9653], ["O", 0.1288, 0.3456, 0.6776], ["O", 0.406, 0.0061, 0.5264], ["O", 0.1637, 0.2922, 0.7648], ["O", 0.4012, 0.8371, 0.6279], ["O", 0.0509, 0.4607, 0.8038], ["O", 0.7989, 0.7112, 0.5643], ["Si", 0.5703, 0.3277, 0.7319], ["O", 0.31, 0.1861, 0.9296], ["O", 0.7079, 0.3207, 0.5901], ["O", 0.094, 0.571, 0.6658], ["O", 0.7745, 0.1203, 0.6873], ["O", 0.2368, 0.5488, 0.9506], ["Si", 0.4041, 0.3588, 0.8492], ["Si", 0.9248, 0.4071, 0.7842], ["O", 0.9478, 0.0516, 0.6386], ["O", 0.5758, 0.9172, 0.573], ["O", 0.2169, 0.7615, 0.492], ["O", 0.251, 0.7706, 0.9712], ["O", 0.0958, 0.1479, 0.9633], ["Si", 0.1836, 0.4159, 0.7881], ["O", 0.4033, 0.9236, 0.9872], ["O", 0.1612, 0.5532, 0.5308], ["O", 0.6208, 0.5549, 0.9737], ["Si", 0.267, 0.8173, 0.6147], ["Si", 0.6342, 0.0875, 0.6949], ["Al", 0.144, 0.2239, 0.7178], ["O", 0.2391, 0.6921, 0.5898], ["O", 0.9755, 0.0318, 0.4878], ["O", 0.1415, 0.88, 0.7415], ["O", 0.6627, 0.4419, 0.7284], ["O", 0.6048, 0.1226, 0.45], ["O", 0.8751, 0.7856, 0.902], ["O", 0.4865, 0.5328, 0.4921], ["Si", 0.9205, 0.042, 0.5893], ["Si", 0.1845, 0.1219, 0.9253], ["Si", 0.0044, 0.8505, 0.7321], ["O", 0.3757, 0.3907, 0.8978], ["Si", 0.1871, 0.4656, 0.6554], ["O", 0.8951, 0.3604, 0.6399], ["O", 0.8334, 0.6815, 0.8321], ["O", 0.6005, 0.2587, 0.7751], ["O", 0.7723, 0.2668, 0.5115], ["Al", 0.9641, 0.3484, 0.6869], ["O", 0.1904, 0.1111, 0.5051], ["O", 0.7038, 0.2103, 0.8448], ["O", 0.9829, 0.7546, 0.6953], ["O", 0.5213, 0.7489, 0.9472], ["O", 0.6407, 0.1219, 0.988], ["O", 0.2871, 0.4024, 0.824], ["O", 0.327, 0.892, 0.862], ["Si", 0.0579, 0.0561, 0.8447], ["O", 0.8895, 0.4403, 0.4739], ["O", 0.2142, 0.9677, 0.9315], ["O", 0.6253, 0.0281, 0.742], ["O", 0.1754, 0.8001, 0.6544], ["O", 0.8548, 0.8459, 0.4549], ["O", 0.454, 0.7545, 0.5275], ["O", 0.335, 0.3689, 0.9813], ["Si", 0.6402, 0.6703, 0.9437], ["O", 0.7399, 0.8675, 0.7904], ["Si", 0.356, 0.5015, 0.7238], ["O", 0.9534, 0.7992, 0.7757], ["O", 0.0079, 0.2646, 0.5048], ["O", 0.7811, 0.6561, 0.7512], ["Si", 0.8237, 0.7505, 0.7877], ["O", 0.319, 0.9641, 0.7834], ["O", 0.0868, 0.9221, 0.8624], ["O", 0.3824, 0.5374, 0.5602], ["O", 0.7602, 0.5391, 0.6168], ["O", 0.1768, 0.7362, 0.8982], ["O", 0.1373, 0.1378, 0.8775], ["O", 0.0354, 0.1034, 0.5646], ["Al", 0.5527, 0.8759, 0.6264], ["O", 0.5764, 0.2235, 0.6962], ["Si", 0.7114, 0.2129, 0.557], ["O", 0.9141, 0.9078, 0.5742], ["O", 0.7655, 0.9687, 0.9482], ["Si", 0.8365, 0.8427, 0.9468], ["O", 0.5283, 0.939, 0.8138], ["O", 0.5554, 0.8071, 0.7457], ["O", 0.6869, 0.6427, 0.8964], ["O", 0.5861, 0.9171, 0.4881], ["Si", 0.8144, 0.4133, 0.6033], ["O", 0.9884, 0.7116, 0.6129], ["O", 0.3809, 0.8903, 0.4454], ["O", 0.8011, 0.1106, 0.573], ["Si", 0.5094, 0.8901, 0.5304], ["O", 0.9067, 0.2736, 0.8033], ["O", 0.587, 0.597, 0.7858], ["O", 0.2392, 0.5084, 0.7536], ["O", 0.6427, 0.7466, 0.6285], ["O", 0.7486, 0.742, 0.9671], ["O", 0.8992, 0.5415, 0.8977], ["O", 0.6039, 0.5999, 0.5615], ["Si", 0.2462, 0.5586, 0.5726], ["Si", 0.1726, 0.6753, 0.9449], ["Si", 0.706, 0.5371, 0.7648], ["Si", 0.1123, 0.6681, 0.5052], ["O", 0.9902, 0.1941, 0.7023], ["O", 0.0085, 0.7362, 0.53], ["O", 0.34, 0.1683, 0.5716], ["O", 0.0679, 0.6205, 0.4593], ["O", 0.588, 0.9985, 0.6593], ["O", 0.5786, 0.1732, 0.5452], ["O", 0.9433, 0.8687, 0.9792], ["O", 0.4022, 0.7444, 0.8027], ["O", 0.7911, 0.4112, 0.9572], ["O", 0.9197, 0.0949, 0.8509], ["O", 0.2157, 0.0909, 0.7218], ["Al", 0.2626, 0.0405, 0.5554], ["Si", 0.9097, 0.0794, 0.687], ["Si", 0.3855, 0.3073, 0.9385], ["O", 0.2002, 0.4561, 0.6047], ["Si", 0.0466, 0.1287, 0.5146], ["Si", 0.5835, 0.2681, 0.8252], ["O", 0.1053, 0.0585, 0.7966]]}, "structure_after_r2scan": {"lattice_angstrom": [[11.229, 0.0, 0.0], [0.0, 11.229, 0.0], [0.0, 0.0, 31.68]], "sites_fractional": [["Ge", 0.9569, 0.9593, 0.4408], ["Ge", 0.2774, 0.2061, 0.4582], ["Ge", 0.9979, 0.4976, 0.4372], ["Ge", 0.2756, 0.7842, 0.4414], ["Ge", 0.5271, 0.9731, 0.4412], ["Ge", 0.7144, 0.2196, 0.4365], ["Ge", 0.5465, 0.5571, 0.4437], ["Ge", 0.7615, 0.7487, 0.4293], ["Ge", 0.3853, 0.1011, 0.4003], ["Ge", 0.3787, 0.6287, 0.4007], ["Ge", 0.871, 0.1159, 0.397], ["Ge", 0.8799, 0.6129, 0.3899], ["Si", 0.1422, 0.3624, 0.4079], ["Si", 0.1231, 0.876, 0.3996], ["Si", 0.6248, 0.3888, 0.402], ["Si", 0.6353, 0.8713, 0.3896], ["Si", 0.2449, 0.9987, 0.3551], ["Si", 0.2519, 0.4953, 0.3585], ["Si", 0.7497, 0.0012, 0.3507], ["Si", 0.7455, 0.4934, 0.3526], ["Ge", 0.0082, 0.2517, 0.3583], ["Ge", 0.0056, 0.7526, 0.3533], ["Ge", 0.4969, 0.2552, 0.3584], ["Ge", 0.4983, 0.7495, 0.3525], ["Ge", 0.1264, 0.1236, 0.3102], ["Ge", 0.3736, 0.3764, 0.3102], ["Ge", 0.1264, 0.6236, 0.3102], ["Ge", 0.3736, 0.8764, 0.3102], ["Ge", 0.6264, 0.1236, 0.3102], ["Ge", 0.8736, 0.3764, 0.3102], ["Ge", 0.6264, 0.6236, 0.3102], ["Ge", 0.8736, 0.8764, 0.3102], ["Ge", 0.0014, 0.9986, 0.2649], ["Ge", 0.2486, 0.2514, 0.2649], ["Ge", 0.0014, 0.4986, 0.2649], ["Ge", 0.2486, 0.7514, 0.2649], ["Ge", 0.5014, 0.9986, 0.2649], ["Ge", 0.7486, 0.2514, 0.2649], ["Ge", 0.5014, 0.4986, 0.2649], ["Ge", 0.7486, 0.7514, 0.2649], ["Ge", 0.3736, 0.1236, 0.2206], ["Ge", 0.3736, 0.6236, 0.2206], ["Ge", 0.8736, 0.1236, 0.2206], ["Ge", 0.8736, 0.6236, 0.2206], ["Si", 0.1264, 0.3764, 0.2205], ["Si", 0.1264, 0.8764, 0.2205], ["Si", 0.6264, 0.3764, 0.2205], ["Si", 0.6264, 0.8764, 0.2205], ["Si", 0.2486, 0.9986, 0.1772], ["Si", 0.2486, 0.4986, 0.1772], ["Si", 0.7486, 0.9986, 0.1772], ["Si", 0.7486, 0.4986, 0.1772], ["Ge", 0.0014, 0.2514, 0.1772], ["Ge", 0.0014, 0.7514, 0.1772], ["Ge", 0.5014, 0.2514, 0.1772], ["Ge", 0.5014, 0.7514, 0.1772], ["Ge", 0.1264, 0.1236, 0.1329], ["Ge", 0.3736, 0.3764, 0.1329], ["Ge", 0.1264, 0.6236, 0.1329], ["Ge", 0.3736, 0.8764, 0.1329], ["Ge", 0.6264, 0.1236, 0.1329], ["Ge", 0.8736, 0.3764, 0.1329], ["Ge", 0.6264, 0.6236, 0.1329], ["Ge", 0.8736, 0.8764, 0.1329], ["Ge", 0.0017, 0.0051, 0.0856], ["Ge", 0.2525, 0.251, 0.0865], ["Ge", 0.9947, 0.5006, 0.0875], ["Ge", 0.2548, 0.7458, 0.0882], ["Ge", 0.4943, 0.0045, 0.0865], ["Ge", 0.7578, 0.2442, 0.088], ["Ge", 0.5013, 0.4994, 0.0878], ["Ge", 0.7465, 0.7488, 0.0878], ["Ge", 0.349, 0.1076, 0.0376], ["Ge", 0.3774, 0.6215, 0.0402], ["Ge", 0.8787, 0.1282, 0.0364], ["Ge", 0.851, 0.6061, 0.0426], ["Si", 0.128, 0.3848, 0.0452], ["Si", 0.1304, 0.8738, 0.0467], ["Si", 0.6238, 0.3633, 0.0488], ["Si", 0.6313, 0.8827, 0.0455], ["Si", 0.254, 0.9069, 0.9876], ["Si", 0.2599, 0.4827, 0.9985], ["Si", 0.7279, 0.0183, 0.9989], ["Si", 0.7218, 0.475, 0.9989], ["Ge", 0.019, 0.2646, 0.9949], ["Ge", 0.9924, 0.7425, 0.0131], ["Ge", 0.519, 0.2193, 0.0077], ["Ge", 0.4846, 0.7839, 0.003], ["O", 0.9198, 0.4084, 0.7349], ["Si", 0.0602, 0.7175, 0.6576], ["Si", 0.194, 0.8703, 0.889], ["O", 0.5244, 0.4011, 0.8402], ["Si", 0.928, 0.7712, 0.5714], ["Si", 0.8901, 0.408, 0.9236], ["Si", 0.483, 0.6916, 0.7699], ["O", 0.2212, 0.9292, 0.5852], ["O", 0.4264, 0.3829, 0.7388], ["O", 0.3965, 0.239, 0.4935], ["O", 0.0067, 0.3661, 0.9503], ["O", 0.4394, 0.2111, 0.8424], ["Si", 0.4832, 0.619, 0.5369], ["O", 0.928, 0.9733, 0.7198], ["O", 0.8944, 0.4237, 0.5595], ["O", 0.6589, 0.6609, 0.4593], ["Si", 0.4385, 0.1633, 0.5352], ["O", 0.4158, 0.6236, 0.7324], ["Si", 0.1878, 0.0038, 0.7639], ["O", 0.3101, 0.4867, 0.6787], ["O", 0.5119, 0.2744, 0.9539], ["Si", 0.8217, 0.6564, 0.884], ["Si", 0.3847, 0.8859, 0.8189], ["Si", 0.6971, 0.6611, 0.5962], ["O", 0.7858, 0.4665, 0.7988], ["O", 0.8654, 0.3085, 0.8881], ["Si", 0.8946, 0.3572, 0.5144], ["Si", 0.605, 0.915, 0.7757], ["Si", 0.8374, 0.2201, 0.849], ["O", 0.0383, 0.6554, 0.9681], ["O", 0.1207, 0.3503, 0.6788], ["O", 0.4072, 0.0124, 0.5266], ["O", 0.1508, 0.2916, 0.7647], ["O", 0.3986, 0.8375, 0.6315], ["O", 0.0378, 0.4555, 0.8055], ["O", 0.7981, 0.7169, 0.5651], ["Si", 0.5599, 0.3272, 0.735], ["O", 0.3072, 0.1728, 0.9335], ["O", 0.7049, 0.3268, 0.5903], ["O", 0.0937, 0.5786, 0.6671], ["O", 0.7666, 0.1237, 0.6909], ["O", 0.2319, 0.5453, 0.9527], ["Si", 0.3892, 0.3495, 0.8511], ["Si", 0.9121, 0.4027, 0.7853], ["O", 0.9339, 0.0478, 0.6394], ["O", 0.5707, 0.924, 0.5754], ["O", 0.2193, 0.7629, 0.4935], ["O", 0.2437, 0.7655, 0.9749], ["O", 0.0924, 0.1439, 0.9673], ["Si", 0.1707, 0.412, 0.7897], ["O", 0.3977, 0.9147, 0.9904], ["O", 0.164, 0.5565, 0.5325], ["O", 0.6158, 0.5519, 0.9764], ["Si", 0.265, 0.8231, 0.6166], ["Si", 0.6269, 0.0876, 0.6981], ["Al", 0.1366, 0.2235, 0.7173], ["O", 0.2346, 0.6967, 0.5929], ["O", 0.9711, 0.0399, 0.4889], ["O", 0.132, 0.8814, 0.7459], ["O", 0.6495, 0.4432, 0.7309], ["O", 0.6022, 0.126, 0.4518], ["O", 0.8679, 0.7825, 0.9049], ["O", 0.4832, 0.5395, 0.4938], ["Si", 0.9133, 0.046, 0.5892], ["Si", 0.1789, 0.1147, 0.9289], ["Si", 0.9963, 0.8525, 0.7341], ["O", 0.3594, 0.3779, 0.8999], ["Si", 0.1825, 0.4697, 0.6569], ["O", 0.8898, 0.364, 0.6403], ["O", 0.8292, 0.6791, 0.8344], ["O", 0.5954, 0.2602, 0.7783], ["O", 0.7746, 0.2703, 0.5128], ["Al", 0.9564, 0.3487, 0.6873], ["O", 0.1878, 0.1123, 0.507], ["O", 0.6921, 0.2079, 0.8488], ["O", 0.9799, 0.7565, 0.6973], ["O", 0.5141, 0.7422, 0.9487], ["O", 0.6304, 0.118, 0.9919], ["O", 0.2709, 0.3917, 0.8266], ["O", 0.3178, 0.8915, 0.8649], ["Si", 0.0491, 0.0546, 0.848], ["O", 0.8895, 0.4449, 0.4745], ["O", 0.2053, 0.9614, 0.9351], ["O", 0.6201, 0.0279, 0.7454], ["O", 0.1709, 0.8098, 0.6561], ["O", 0.8583, 0.846, 0.4584], ["O", 0.4534, 0.7611, 0.53], ["O", 0.3219, 0.3599, 0.9832], ["Si", 0.6344, 0.6662, 0.9457], ["O", 0.7282, 0.8639, 0.7948], ["Si", 0.3469, 0.4997, 0.7277], ["O", 0.9419, 0.8012, 0.7773], ["O", 0.01, 0.2714, 0.5061], ["O", 0.7711, 0.6555, 0.7537], ["Si", 0.8146, 0.7493, 0.7901], ["O", 0.3097, 0.9668, 0.7869], ["O", 0.0771, 0.9199, 0.8656], ["O", 0.3843, 0.5465, 0.5637], ["O", 0.76, 0.5446, 0.6179], ["O", 0.17, 0.7333, 0.901], ["O", 0.1288, 0.1336, 0.8818], ["O", 0.0267, 0.1127, 0.5662], ["Al", 0.5492, 0.8782, 0.6281], ["O", 0.5651, 0.2218, 0.7], ["Si", 0.7094, 0.2192, 0.5568], ["O", 0.9134, 0.9131, 0.5729], ["O", 0.7579, 0.9662, 0.9512], ["Si", 0.8288, 0.8401, 0.9495], ["O", 0.5188, 0.9402, 0.8167], ["O", 0.5456, 0.807, 0.7488], ["O", 0.6828, 0.6373, 0.8988], ["O", 0.5893, 0.921, 0.4901], ["Si", 0.812, 0.4187, 0.6031], ["O", 0.9831, 0.721, 0.6149], ["O", 0.382, 0.8952, 0.4496], ["O", 0.7922, 0.1134, 0.5748], ["Si", 0.51, 0.8963, 0.5316], ["O", 0.8925, 0.2705, 0.8054], ["O", 0.5786, 0.5979, 0.7898], ["O", 0.2304, 0.5084, 0.7577], ["O", 0.6426, 0.7512, 0.6298], ["O", 0.7411, 0.7392, 0.9697], ["O", 0.8948, 0.5392, 0.9008], ["O", 0.6041, 0.6052, 0.5626], ["Si", 0.2468, 0.5645, 0.5744], ["Si", 0.1672, 0.672, 0.9474], ["Si", 0.6952, 0.5372, 0.7672], ["Si", 0.1144, 0.6702, 0.5061], ["O", 0.9845, 0.1937, 0.7011], ["O", 0.0123, 0.7377, 0.532], ["O", 0.3404, 0.1732, 0.5718], ["O", 0.0676, 0.6215, 0.4611], ["O", 0.5816, 0.9979, 0.6629], ["O", 0.5764, 0.1815, 0.5448], ["O", 0.9359, 0.8645, 0.9819], ["O", 0.3933, 0.7451, 0.8059], ["O", 0.7872, 0.4074, 0.9602], ["O", 0.9109, 0.094, 0.8545], ["O", 0.2077, 0.0913, 0.7245], ["Al", 0.2643, 0.0448, 0.5549], ["Si", 0.9008, 0.0795, 0.6876], ["Si", 0.377, 0.298, 0.941], ["O", 0.2013, 0.4612, 0.6067], ["Si", 0.0447, 0.1344, 0.5159], ["Si", 0.5724, 0.2645, 0.828], ["O", 0.0972, 0.0604, 0.8002]]}, "definitions": "The barrier for holes is the channel's valence edge less the insulator's, and that for electrons is the insulator's conduction edge less the channel's. By our own rule, the glass's valence edge passes over one filled level for every 20 anions, which in oxides usually puts it 0.2 to 0.7 eV under the highest, and with nitrogen can put it further. Its conduction edge passes over up to as many empty levels that are spread over fewer than ten atoms.", "run_times": ["r²SCAN and HSE06 on the channel's crystal in our DFT code (8 atoms): 227 s on 16 vCPUs (AMD EPYC).", "melt, quench and vibrations of the glass with PET-MAD, 6 runs (118 atoms): 2,426 to 2,746 s each on 4 vCPUs (AMD EPYC).", "r²SCAN relaxation of the glass in our DFT code, 6 runs (118 atoms): 82 to 181 s each on 16 vCPUs (AMD EPYC, Intel Xeon).", "levels of the glass in our DFT code, once with HSE06 and twice with dielectric-dependent PBE0, 6 runs (118 atoms): 219 to 574 s each on 16 vCPUs (AMD EPYC, Intel Xeon).", "melt and quench of the insulator on the channel with PET-MAD, 10 runs (234 atoms): 566 to 1,296 s each on 16 vCPUs (AMD EPYC, Intel Xeon).", "r²SCAN relaxation of the stack in our DFT code, 10 runs (234 atoms): 288 to 669 s each on 16 vCPUs (AMD EPYC, Intel Xeon)."]}